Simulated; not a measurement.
{"step": "a step that breaks O123–H257, which the search gave in place of Si• + HCl → Si–Cl + H", "site": "a dangling bond on Si, backed by three Si", "place": "0.5 Å into the Si from interface 2, the lower (001) face of Si under Al₂O₃", "stack": "Al₂O₃ on Si(001)", "model": "The clean cell has 255 atoms and is 10.9 × 10.9 Å in the plane. It repeats 17 Å of Si and 15 Å of amorphous Al₂O₃, with no vacuum. The cell is a periodic stack of 17 Å of Si(001), at its own r²SCAN lattice in the plane, and 15 Å of amorphous Al₂O₃, of about 3.2 g/cm³. The channel's two faces have 24 Si–O and 4 Si–H bonds, and 2 Si–Si between their own atoms. The film has just enough oxygen to close every shell. The learned potentials NEP89 and PET-MAD melted the film and cooled it over about 110 ps, with restraints that kept the faces' chosen bonds, the layers and a small dipole, and kept it from crystallising. It was chosen from several such quenches for a clean gap and a weak field in the channel, in r²SCAN. r²SCAN made and undid 12 defects in it, to let it settle, and relaxed its atoms and its period. A real interface has many local structures, and this is only one model. The disorder of so small a cell leaves a built-in field of about 0.7 V/nm in the film, in HSE06, which shifts its levels with depth.", "method": "Plane-wave PAW DFT in our DFT code, with waves that fade out about a cutoff of 510 eV and end at 561, the one k-point (¼, ¼, ¼) and 0.01 eV of Gaussian smearing. A model of springs sketched routes for this step, with its possible partners and the sides from which they meet. PET-MAD and another learned potential followed those, and proposed 4 routes. The meta-GGA r²SCAN took a single point at each one's top, and relaxed the ends of each, with all atoms free in a fixed lattice. It ran a climbing-image nudged elastic band of five inner images on 1 of them. The screened hybrid HSE06 then relaxed that route's ends and band again. The values in the double range-separated hybrid HISS and the long-range corrected hybrid LC-ωPBE are single points on HSE06's structures. The values in r²SCAN+rVV10 and the GGA RPBE are single points on r²SCAN's structures. The periodic images of each stage's fitted dipole are removed by this study's own model of layered dielectrics. Every functional's start, top and end were solved with a search for lower electronic states. This is one step at one site of one model, and another mechanism can be lower. The energies have no vibrations, tunnelling or temperature.", "known_errors": "Against 10 measured activation energies of H₂'s reaction with dangling bonds and of the H's loss, with zero-point terms, HSE06 was 0.35 eV off on average (16% of their size). That missed our marks, but beat predicting no change between like cases. The others' mean misses were: HISS 0.36 eV (17%), r²SCAN 0.39 eV (18%). At the Si and Ge of a channel, its barriers counted from H₂ in the gas were on average 0.33 eV too low (21%), and its energies to free an H atom 0.48 eV too high (18%). Some of the measured barriers count from H₂ dissolved in the oxide, which could move that first error by 0.1 eV (6%) either way. Those are all in Si, SiGe, SiC or SiO₂, and no other material's, passivant's or step's energy was checked. In 162 cases drawn at random, a wider search from another seed found a top over 0.1 eV lower in r²SCAN for 11, by up to 1.05 eV (65% of its barrier). In 124 cases, VASP's r²SCAN barrier on the same structures differed by 0.01 eV on average (0.9%). A site alone was relaxed once from the clean stack's structure, with no search for lower forms. ", "notes": ["The path was begun for the named step, so a more direct one between these ends can be much lower.", "In HSE06 the step between the relaxed ends differs from its name, as Cl256–H257 is parted at both ends and Si8–Cl256 is bonded at both ends.", "In HSE06 the program warned that an end may lie above its minimum, which would make the barrier from it too low.", "In HSE06 the path passes a well of at least 0.62 eV, so it is more than one step, and only one of its tops was climbed.", "In HSE06 the path dips at least 0.62 eV under its end on that side of the top, so the barrier from that dip is higher.", "In r²SCAN the step between the relaxed ends differs from its name, as Cl256–H257 is parted at both ends.", "In r²SCAN the start reacted as it relaxed, so it was relaxed again with Si8–Cl256 held apart, at about a learned potential's distance. It is no minimum, and energies that count from it depend on that distance.", "In r²SCAN the path passes a well of at least 0.61 eV, so it is more than one step, and only one of its tops was climbed.", "In r²SCAN the path dips at least 0.61 eV under its end on that side of the top, so the barrier from that dip is higher.", "The two paths differ in whether Al136–Cl256 and Si8–Cl256 change, so some of the functionals' spread may come from that.", "HSE06's start relaxed to another structure than r²SCAN's, with an atom over 0.7 Å away, so their reaction energies and the barriers from there can't be compared.", "In HSE06, HISS and LC-ωPBE the start has an electron in the stack's own bands, or on atoms further from the site. Its energy then may depend on this thin cell, so no barrier or reaction energy uses it."], "conventions": "The reaction energy is the end's less the start's. Each is this route's own local minimum, with the reactants or the products side by side, and their lowest form can lie well under it. Atoms keep their numbers in the clean stack, but for added ones and the site's own H, which follow those, and z runs across the layers. Each near atom is given in one periodic image, so a bond may cross the cell's edge. An IAO charge is an atom's charge in our DFT code's intrinsic atomic orbitals.", "bonds_in_HSE06": {"broken": ["O123–H257"]}, "barrier_eV": {"r²SCAN": 0.53, "r²SCAN+rVV10": 0.55, "RPBE": 0.52}, "reverse_barrier_eV": {"HSE06": 0.25, "HISS": 0.37, "LC-ωPBE": 0.47, "r²SCAN": 0.34, "r²SCAN+rVV10": 0.37, "RPBE": 0.18}, "reaction_energy_eV": {"r²SCAN": 0.2, "r²SCAN+rVV10": 0.17, "RPBE": 0.34}, "eV over the neutral dangling bond alone and HCl in the gas": {"start": {"r²SCAN": 0.09, "r²SCAN+rVV10": -0.21, "RPBE": 0.83}, "top": {"HSE06": 0.84, "HISS": 0.84, "LC-ωPBE": 0.88, "r²SCAN": 0.62, "r²SCAN+rVV10": 0.34, "RPBE": 1.35}, "end": {"HSE06": 0.59, "HISS": 0.46, "LC-ωPBE": 0.41, "r²SCAN": 0.28, "r²SCAN+rVV10": -0.04, "RPBE": 1.17}}, "eV over the neutral passivated site alone and a free H atom": {"start": {"r²SCAN": -0.31, "r²SCAN+rVV10": -0.38, "RPBE": -0.12}, "top": {"HSE06": 0.33, "HISS": 0.43, "LC-ωPBE": 0.52, "r²SCAN": 0.22, "r²SCAN+rVV10": 0.17, "RPBE": 0.41}, "end": {"HSE06": 0.08, "HISS": 0.06, "LC-ωPBE": 0.05, "r²SCAN": -0.11, "r²SCAN+rVV10": -0.2, "RPBE": 0.22}}, "reaction_energy_between_the_separated_parts_eV": {"HSE06": 0.51, "HISS": 0.41, "LC-ωPBE": 0.36, "r²SCAN": 0.4, "r²SCAN+rVV10": 0.17, "RPBE": 0.94}, "agreement_of_the_functionals": "The hybrids' path and the others' join different structures, so their values can't be compared.", "paths": {"HSE06": {"distance_along_it_angstrom": [0.0, 1.64, 3.01, 4.44, 5.75, 7.68, 9.63], "uncorrected_energy_eV": [0.0, 0.91, 0.79, 0.25, 0.15, 0.04, 0.66], "lengths_angstrom": {"Si8–Cl256": [2.15, 3.02, 2.89, 2.95, 2.14, 2.1, 2.09], "O123–H257": [0.99, 2.49, 3.47, 3.7, 3.8, 2.62, 3.04], "Cl256–H257": [2.02, 1.35, 1.53, 2.59, 2.66, 2.62, 2.9]}}, "r²SCAN": {"distance_along_it_angstrom": [0.0, 0.55, 1.73, 3.4, 4.76, 6.8, 8.74], "uncorrected_energy_eV": [0.0, 0.02, 0.53, -0.07, -0.33, -0.41, 0.2], "lengths_angstrom": {"Si8–Cl256": [2.71, 2.55, 2.98, 3.0, 2.2, 2.12, 2.1], "O123–H257": [1.02, 1.08, 2.37, 3.18, 3.94, 2.77, 3.06], "Al136–Cl256": [2.65, 3.03, 2.85, 2.27, 2.84, 3.01, 3.25], "Cl256–H257": [1.93, 1.73, 1.34, 2.28, 2.62, 2.62, 2.94]}}}, "hydrogen's_vibrations_in_r²SCAN": {"moving_atoms_with_all_others_held": ["H257"], "harmonic_modes_per_cm": {"start": [665, 1362, 2648], "top": ["360i", 365, 2171], "end": [207, 270, 430]}, "zero_point_energy_to_add_eV": {"barrier": {"H": -0.133, "D": -0.094}, "reverse_barrier": {"H": 0.101, "D": 0.071}, "reaction_energy": {"H": -0.234, "D": -0.165}}}, "electrons_in_HSE06": {"gap of Si, eV": 1.13, "start": {"iao_charges": {"Cl256": -0.24, "H257": 0.37, "Si8": 0.24}, "hirshfeld_spins": {"Si5": 0.04, "Si1": 0.04, "Si8": 0.04, "Si16": 0.03}}, "top": {"iao_charges": {"Cl256": -0.1, "H257": 0.18, "Si8": -0.08}, "hirshfeld_spins": {"Si8": 0.38, "Cl256": 0.12}, "localised orbitals over the valence edge of Si": [{"eV": 0.13, "spin": "up", "filling": 1.0, "largest_shares": {"Si8": 0.28, "H257": 0.1, "Cl256": 0.08}}, {"eV": 1.2, "spin": "down", "filling": 0.0, "largest_shares": {"Si8": 0.21, "H257": 0.08, "Cl256": 0.06, "Si5": 0.04}}]}, "end": {"iao_charges": {"Cl256": -0.22, "H257": 0.04, "Si8": 0.26}, "hirshfeld_spins": {"H257": 0.72}}}, "ends_in_HSE06": {"start": [{"atom": "Cl256", "bonds_angstrom": {"Si8": 2.146}}, {"atom": "H257", "bonds_angstrom": {"O123": 0.989}}, {"atom": "Si8", "bonds_angstrom": {"Cl256": 2.146, "Si16": 2.318, "Si15": 2.319, "Si5": 2.382}, "bond_angles_degrees": [101.6, 107.5, 108.4, 110.0, 110.4, 117.6]}], "end": [{"atom": "Cl256", "bonds_angstrom": {"Si8": 2.088}}, {"atom": "H257", "bonds_angstrom": {}}, {"atom": "Si8", "bonds_angstrom": {"Cl256": 2.088, "Si15": 2.334, "Si16": 2.345, "Si5": 2.399}, "bond_angles_degrees": [103.7, 108.7, 109.3, 109.5, 112.1, 113.1]}]}, "near_atoms_in_HSE06_angstrom": {"start": {"H257": [-0.67, 1.06, -0.48], "Cl256": [0.76, -0.36, -0.38], "Si8": [0.32, 0.06, 1.68], "O123": [-1.46, 1.65, -0.34], "Si5": [-1.38, 1.72, 1.48], "Al160": [-1.99, 1.71, -2.14], "Si15": [-0.63, -1.8, 2.69], "O215": [-0.37, 1.84, -2.94], "Si16": [2.16, 1.02, 2.72], "O246": [-0.17, -0.76, -3.51], "O135": [-2.75, 0.37, -2.82], "Al136": [0.21, -2.45, -3.0], "Al218": [0.82, 0.7, -3.83], "O184": [2.05, -2.18, -2.68], "O121": [2.87, -3.04, 0.02], "O223": [2.52, 0.67, -3.23], "O203": [4.06, -0.43, -1.32], "Al150": [3.24, -0.91, -2.7], "Si1": [3.32, 2.63, 1.46], "O119": [3.89, 2.31, -0.11], "O117": [2.36, 3.84, 0.7], "Si23": [-1.87, -0.46, 4.19], "Si22": [0.83, 2.32, 4.15], "O217": [-2.97, 3.2, -2.27], "O124": [0.11, 4.98, -0.01], "Al182": [3.43, 3.94, -0.98], "O185": [0.54, 4.49, -3.01], "O207": [3.19, 3.36, -2.82], "O142": [2.46, 5.36, -1.49]}, "top, those over 0.1 Å from the start": {"H257": [0.0, 0.0, 0.0], "Cl256": [0.77, -0.74, -0.82], "Si8": [0.15, 0.21, 1.97], "O123": [-1.69, 1.81, -0.26], "Si5": [-1.48, 1.78, 1.34], "Al160": [-1.92, 1.68, -2.01], "O246": [-0.15, -0.79, -3.61], "O184": [2.12, -2.24, -2.79]}, "end, those over 0.1 Å from the start": {"H257": [1.18, 2.33, -0.99], "Cl256": [0.71, -0.47, -0.44], "Si8": [0.27, 0.07, 1.53], "O123": [-1.74, 1.87, -0.28], "Si5": [-1.44, 1.74, 1.3], "Al160": [-1.95, 1.69, -2.01]}}, "other_routes_in_r²SCAN": ["Its start relaxed to the end's bonds, or most of the way.", "Its start relaxed to the end's bonds, or most of the way."], "run_times": ["r²SCAN relaxation in our DFT code (255 atoms): 63 s on 16 vCPUs (AMD EPYC).", "r²SCAN single point with a search for lower states in our DFT code, 6 runs (254 to 256 atoms): 107 to 313 s each on 16 vCPUs (AMD EPYC, Intel Xeon).", "sketches of the reaction's routes from a model of springs: 4 s on 2 vCPUs (AMD EPYC).", "searches for saddles and their ends with a learned potential, and not DFT (256 atoms): 116 s on one shared H100.", "r²SCAN single point in our DFT code, 4 runs (256 atoms): 85 to 553 s each on 16 vCPUs (AMD EPYC, Intel Xeon).", "r²SCAN relaxation of a reaction's end in our DFT code, 15 runs (254 to 256 atoms): 58 to 903 s each on 16 vCPUs (AMD EPYC, AMD EPYC 9755, Intel Xeon, Intel Xeon 6975P-C).", "search of the reaction's routes with the learned potential PET-MAD (256 atoms): 888 s on 16 vCPUs (AMD EPYC).", "r²SCAN elastic band in our DFT code (256 atoms): 4,012 s on 16 vCPUs (AMD EPYC).", "HSE06 relaxation in our DFT code (255 atoms): 289 s on 16 vCPUs (AMD EPYC).", "HSE06 single point with a search for lower states in our DFT code (255 atoms): 433 s on 32 vCPUs (AMD EPYC).", "HSE06 relaxation of a reaction's end in our DFT code (256 atoms): 1,855 s on 16 vCPUs (Intel Xeon).", "HSE06 relaxation of a reaction's end in our DFT code, 2 runs (255 to 256 atoms): 15 to 21 s each on one H100.", "HSE06 elastic band in our DFT code (256 atoms): 398 s on one H100.", "HSE06 single point with a search for lower states in our DFT code, 4 runs (255 to 256 atoms): 32 to 41 s each on one H100.", "HSE06 relaxation of a reaction's end in our DFT code (254 atoms): 18 s on one H200.", "HSE06 single point with a search for lower states in our DFT code (254 atoms): 29 s on one H200.", "HISS single point with a search for lower states in our DFT code, 4 runs (255 to 256 atoms): 49 to 51 s each on one H100.", "HISS single point with a search for lower states in our DFT code (255 atoms): 512 s on 32 vCPUs (AMD EPYC).", "HISS single point with a search for lower states in our DFT code (254 atoms): 68 s on one H200.", "RPBE single point with a search for lower states in our DFT code, 6 runs (254 to 256 atoms): 90 to 250 s each on 16 vCPUs (AMD EPYC, Intel Xeon).", "r²SCAN+rVV10 single point with a search for lower states in our DFT code, 6 runs (254 to 256 atoms): 107 to 361 s each on 16 vCPUs (AMD EPYC, Intel Xeon, Intel Xeon 6975P-C).", "LC-ωPBE single point with a search for lower states in our DFT code, 4 runs (255 to 256 atoms): 66 to 137 s each on one H100.", "LC-ωPBE single point with a search for lower states in our DFT code, 2 runs (254 to 255 atoms): 66 to 68 s each on one H200.", "r²SCAN displacements of hydrogen in our DFT code, 3 runs (256 atoms): 379 to 823 s each on 16 vCPUs (Intel Xeon)."]}